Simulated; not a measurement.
{"formula": "TiCl2", "space_group": "P-3m1", "property": "relaxed structure and ground state", "method": {"name": "r²SCAN+U+rVV10 (U = 1.4 eV on Ti)", "program": "dft", "in_general": "The crystal is relaxed with density functional theory in a plane-wave PAW code, using r²SCAN+U+rVV10, with spin. That is r²SCAN, a meta-GGA functional, with the nonlocal rVV10 term for dispersion forces and Dudarev's U of 1.4 eV on Ti, 1 eV on V, 1 eV on Cr, 1.7 eV on Mn, 2.5 eV on Fe, 2.3 eV on Co, 2.4 eV on Ni, 2.7 eV on Mo and 3 eV on W. DFT starts from a learned potential's guess (PET-MAD or PET-OMat) where that lies near the starting structure, and from the starting structure too where the guess goes far. A few collinear magnetic orders are tried wherever a moment survives, and the relaxation keeps the starting symmetry unless such an order, or an order of the orbitals, lowers it. All this is at 0 K, for perfectly ordered crystals, without zero-point energy or spin–orbit coupling. Each U acts on the metal's d orbitals, made orthogonal to its neighbours' orbitals. Shinagawa et al. fitted the values to oxides' enthalpies and cathodes' voltages (2026, arXiv:2611.35542), and we refitted V's and Fe's to measured enthalpies, since theirs act on other orbitals and are too strong on these. With a U the d electrons can settle in several states. So where a magnetic ion's electrons have a choice of orbitals, or a magnet has little or no gap, the DFT code searches for the lowest state within the cell. Where its orbitals have less symmetry than the crystal, the atoms are free to follow. Bonding puts some charge into orbitals that are formally empty, most often under 0.4 of an electron for each orbital and spin, but up to about 0.75 in those that point at the anions around trivalent or tetravalent Mn or Ni. So a d shell's printed occupations add up to more than its ion's count, by about 0.3 for a divalent ion in an oxide, 1 for a trivalent one, 2 for a tetravalent one, and 2 to 4.5 where it is formally empty.", "caveats": ["The reference energies of O₂, F₂, Cl₂ and each metal with a U, and most values of U, were fitted to measured formation enthalpies, which may have included this crystal's."]}, "caution": "Some of these results are doubtful; see the notes after them.", "structure": {"cell": {"a": 3.705, "c": 5.792}, "sites": [["Ti", "1a", 0, 0, 0], ["Cl", "2d", "1/3", "2/3", 0.2416]], "relaxed_in": "r²SCAN+U+rVV10 (U = 1.4 eV on Ti)", "starting_structure": "a calculated one from the Materials Project", "before_relaxation": {"space_group": "P-3m1", "cell": {"a": 3.527, "c": 6.824}, "sites": [["Ti", "1a", 0, 0, 0], ["Cl", "2d", "1/3", "2/3", 0.2195]]}}, "values": {"volume_Å3_per_atom": 22.95, "density_g_per_cm3": 2.86, "formation_energy_eV_per_atom": -1.882, "band_gap_eV": 2.08, "least_direct_gap_eV": 2.24, "magnetic_order": "antiferromagnetic", "net_spin_moment_μB_per_formula_unit": 0.0, "largest_atomic_spin_moment_μB": 1.54}, "measured": ["Measured at an unlisted temperature: a = 3.561 Å and c = 5.875 Å (Wyckoff, Crystal Structures, volume 1, 1963; COD 9009121). The relaxed volume is 6.7% larger. Only the cell is compared, since that entry's coordinates are uncertain."], "notes_on_the_results": {"notes": ["Relaxed TiCl₂: space group P-3m1, 3 atoms in the primitive cell, 22.95 Å³ per atom, 2.86 g/cm³", "Neighbours: Ti has 6 Cl at 2.56 Å [TiCl₆ octahedron]. Cl has 3 Ti at 2.56 Å. The shortest Ti–Ti distance is 3.71 Å.", "The strongest bonds, judged by their lengths, form layers, and the shortest contact between those is Cl–Cl at 3.68 Å.", "DFT ends in this structure both from the starting structure and from a learned potential's guess.", "Formation energy: −1.882 eV per atom, from Ti's fitted energy and Cl₂'s fitted energy.", "Magnetism: undecided, since the states that were compared may fill their orbitals differently. The results here are for the one that ends lowest, which is antiferromagnetic, with no net moment. Spins are opposed in 2/3 of the Ti–Ti pairs at 3.71 Å. The spins form alternating (100) layers, 3.2 Å apart. The moments within atomic spheres, whose radii are about 0.4 of each atom's shortest bond and so grow with it, are Ti ±1.54 μB.", "This is the lowest state found from 11 collinear starts. On the structure relaxed from parallel spins, rougher runs with fewer k-points give the states these energies in meV per Ti, by the share of Ti–Ti pairs that are opposed: this order (2/3 at 3.74 Å, none at 5.74 Å and 2/3 at 6.48 Å), −26; 2/3 at 3.74 Å, all at 5.74 Å and 2/3 at 6.48 Å, −26; 2/3 at 3.74 Å, all at 5.74 Å and 1/3 at 6.48 Å, −24; 2/3 at 3.74 Å, none at 5.74 Å and 1/3 at 6.48 Å, −24; parallel, 0. With each relaxed and with the full k-points, this state lies 30 meV per Ti below parallel spins. The list leaves out further states, from +0.1 up.", "This order drops a symmetry axis through the Ti ions, whose partly filled d level can then take a filling of its orbitals that parallel spins may have missed. So its difference from parallel spins may not be a coupling of the spins and isn't counted as one, and the order is in doubt.", "This order strains the crystal by up to 0.6%, which is averaged out in the structure above.", "Occupations of the d shells' natural orbitals, out of 1 for each spin, with U = 1.4 eV on Ti: Ti, majority 0.98, 0.97, 0.14 × 2, 0.05 and minority 0.13, 0.12, 0.05, 0.04 × 2.", "These electrons may settle in several states, and this is the lowest that a search found in this cell.", "Band gap (r²SCAN+U+rVV10): 2.08 eV, indirect. The least direct gap is 2.24 eV. That is in the zone of the magnetic cell, which is twice as large as the crystal's primitive cell and folds its bands."], "on_the_method": {"caveats": ["This order drops a symmetry axis through the Ti ions, whose partly filled d level can then take a filling of its orbitals that parallel spins may have missed. So its difference from parallel spins may not be a coupling of the spins and isn't counted as one, and the order is in doubt."]}}, "run_times": {"this_calculation": ["r²SCAN+U+rVV10 single point, 20 runs: from 4 s (3 atoms, 108 k-points, light settings) to 14 s (12 atoms, 48 k-points, spin-polarised, light settings) on 4 vCPUs, summing to 2.5 min.", "r²SCAN+U+rVV10 single point (6 atoms, 256 k-points, spin-polarised, light settings): 5 s on 16 vCPUs (AMD EPYC).", "r²SCAN+U+rVV10 search for the lowest filling of the orbitals, 3 runs (spin-polarised, light settings): from 7 s (6 atoms, 18 k-points) to 27 s (3 atoms, 75 k-points) on 4 vCPUs, summing to 48 s.", "r²SCAN+U+rVV10 relaxation, 4 runs (spin-polarised): from 4 s (3 atoms, 700 k-points, 2 steps) to 8 s (6 atoms, 280 k-points, 2 steps) on 16 vCPUs (AMD EPYC), summing to 26 s.", "r²SCAN+U+rVV10 relaxation, 3 runs (3 atoms, spin-polarised): from 5 s (108 k-points, 2 steps) to 8 s (108 k-points, 7 steps) on 4 vCPUs, summing to 19 s.", "r²SCAN+U+rVV10 single point with band energies, 3 runs (6 atoms, 280 k-points, spin-polarised): from 5 s (bands at 25 k-points) to 9 s (bands at 154 k-points) on 16 vCPUs, summing to 21 s.", "Together these used 28 vCPU-minutes."]}}